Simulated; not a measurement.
{"formula": "Tl2CuBrCl3", "space_group": "Cmmm", "property": "electric field gradients and quadrupole couplings", "method": {"name": "r²SCAN+U+rVV10 (U = 3 eV on Cu)", "program": "dft", "known_error": "In our tests on 74 crystals, none a known magnet or with a U, 83 quadrupole couplings lay typically 10% from the measured ones, but small ones can be far off, and in four salts with nearly degenerate d orbitals Fe's Mössbauer splittings were mostly 1.6 to 3 times too large."}, "notes": ["The gradients are for atoms at rest. Vzz is the tensor's principal value of largest size. A coupling is the size of eQVzz/h, for the isotope's tabulated quadrupole moment Q (Stone, IAEA, INDC(NDS)-0833, 2021). A site's number counts its element's sites in the structure's order.", "Spin–orbit coupling is left out, which can move the gradients at and beside Tl. In our tests it moved some heavy elements' by next to nothing, and Bi's in Bi₂Se₃ by over half.", "We haven't compared a gradient at Tl with measurement, so the known error doesn't cover it.", "The gradients are those of the magnetic state, whose order, uneven filling of the orbitals or slight distortion can give a site a gradient or an asymmetry that the structure's symmetry forbids. Where it makes a site's atoms differ, the largest is given. An NQR line leaves out the hyperfine field of that order, which would split it.", "The remaining notes are on the crystal's structure and ground state.", "In our tests on five chlorides and bromides, the gap in r²SCAN with a U was up to 1.5 eV too narrow.", "r²SCAN+U+rVV10 can choose the wrong magnetic order, or give one to a crystal that really has none.", "Where Cu is beyond divalent, the gap and the moments can be false: r²SCAN with a U gave both to LaCuO₃, whose films are paramagnetic metals (Wang et al., arXiv:2504.07369, 2025).", "With a U, an order of the d orbitals can distort a crystal far more than it really does."], "caution": "Some of these results are doubtful; see the notes after them.", "values": {"sites": {"Tl": {"Vzz_1e21_V_per_m2": 8.91, "asymmetry": 0.2}, "Cu": {"Vzz_1e21_V_per_m2": -13.7, "asymmetry": 0.81, "Vzz_axis": "along a", "isotope": "63Cu", "quadrupole_coupling_size_MHz": 73.0, "highest_NQR_line_MHz": 40.3}, "Br": {"Vzz_1e21_V_per_m2": -5.19, "asymmetry": 0.34, "isotope": "79Br", "quadrupole_coupling_size_MHz": 38.7, "highest_NQR_line_MHz": 19.7}, "Cl1": {"Vzz_1e21_V_per_m2": 16.5, "asymmetry": 0.28, "isotope": "35Cl", "quadrupole_coupling_size_MHz": 32.5, "highest_NQR_line_MHz": 16.5}, "Cl2": {"Vzz_1e21_V_per_m2": 13.2, "asymmetry": 0.12, "isotope": "35Cl", "quadrupole_coupling_size_MHz": 26.1, "highest_NQR_line_MHz": 13.1}}}, "structure": {"cell": {"a": 5.456, "b": 13.827, "c": 4.741}, "sites": [["Tl", "4i", 0, 0.1557, 0], ["Cu", "2c", 0.5, 0, 0.5], ["Br", "2d", 0, 0, 0.5], ["Cl", "2b", 0.5, 0, 0], ["Cl", "4j", 0, 0.3356, 0.5]], "relaxed_in": "r²SCAN+U+rVV10 (U = 3 eV on Cu)", "starting_structure": "a calculated one from the Alexandria database"}, "ground_state": {"method": "r²SCAN+U+rVV10", "program": "dft", "energy_above_hull_meV_per_atom": 39, "magnetic_order": "antiferromagnetic"}, "notes_on_the_results": {"notes": ["By Löwdin's projections, Cu's d orbitals hold 9.45 electrons, and dxy + dx²−y² − (dxz + dyz)/2 − dz² is −0.44, with z along the axis of Vzz. These counts move charge from anions to cations, so they compare only between sites with like neighbours, and to about 0.03 electron. A positive imbalance makes Vzz more positive, but uneven p orbitals, which aren't counted, often outweigh it.", "Where the asymmetry is near 1, Vzz's sign and axis say little.", "The remaining notes are on the crystal's structure and ground state.", "The crystal's relaxation began in space group Immm with 7 atoms in the primitive cell, and didn't keep that symmetry.", "The pattern of the opposed spins is in doubt, since the order that was lowest in rougher runs seems to lack a change of structure by which the ground state gained.", "Against the structure on which the magnetic orders were first compared, the lowest one's relaxation strains the crystal by up to 20.0% and shifts atoms by up to 0.78 Å.", "The electrons with a U may settle in several states, and this is the lowest that a search found in this cell."]}, "run_times": {"this_property": ["r²SCAN+U+rVV10 single point with electric field gradients (14 atoms, 135 k-points, spin-polarised): 33 s on 16 vCPUs (Intel Xeon).", "r²SCAN+U+rVV10 single point (14 atoms, 135 k-points, spin-polarised): 48 s on 16 vCPUs (Intel Xeon).", "Together these used 22 vCPU-minutes."]}}